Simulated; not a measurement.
{"series": "Ions by the loss of H from SnHₙMe, in the gas", "what_changes": "the number of H ligands, n", "about": "These values are gathered from the members' own records, and the series may have further members that aren't given here. A pair of members is compared in the methods that have both. The methods disagree on it if two put it in opposite orders, each by more than any stated margin, and it's otherwise too close to tell if one is within that margin. Signs are counted likewise. A percentage is null where the mean size is within the margin. Agreement between methods doesn't show that they're right.", "quantities": [{"quantity": "the threshold at 0 K of dissociative attachment, with the electron on what is lost, in eV", "methods_and_checks": ["A threshold is the least energy that an electron has to bring for the parts at rest, with no barrier or resonance calculated, and a negative one means that the step gives out energy. Single points in PySCF, in a triple-zeta basis with diffuse functions (quadruple zeta for CCSD(T)), on ωB97X-D3(BJ) structures, with a shared spin–orbit shift and, unless the value is vertical, zero-point energy. A member may never have been made. Each ion has the lowest form that any start reached. Other isomers weren't searched for, and may lie lower. Thresholds of attachment aren't checked against measurements."], "members": [{"member": "e⁻ + SnHMe → SnMe + H⁻", "ωB97M-V": 1.83, "PBE0-D3(BJ)": 1.91, "r²SCAN-D4": 1.85, "B2GP-PLYP-D3(BJ)": 1.99, "CCSD(T)": 1.88}, {"member": "e⁻ + SnH2Me → SnHMe + H⁻", "ωB97M-V": 1.24, "PBE0-D3(BJ)": 1.41, "r²SCAN-D4": 1.43, "B2GP-PLYP-D3(BJ)": 1.39, "CCSD(T)": 1.26}, {"member": "e⁻ + SnH3Me → SnH2Me + H⁻", "ωB97M-V": 2.46, "PBE0-D3(BJ)": 2.53, "r²SCAN-D4": 2.44, "B2GP-PLYP-D3(BJ)": 2.65, "CCSD(T)": 2.52}], "agreement": {"margin": 0.05, "all methods": {"on_each_member's_sign": {"agree": 3, "disagree": 0}, "on_each_pair's_order": {"agree": 3, "disagree": 0}}, "PBE0-D3(BJ) against ωB97M-V": {"on_each_member's_sign": {"agree": 3, "disagree": 0}, "on_each_pair's_order": {"agree": 3, "disagree": 0}, "mean_difference": 0.107, "mean_absolute_difference_as_percent_of_the_mean_size": 5.8, "mean_absolute_difference_in_changes_between_members_as_percent_of_their_mean_size": 8.2}, "r²SCAN-D4 against ωB97M-V": {"on_each_member's_sign": {"agree": 3, "disagree": 0}, "on_each_pair's_order": {"agree": 3, "disagree": 0}, "mean_difference": 0.0633, "mean_absolute_difference_as_percent_of_the_mean_size": 4.2, "mean_absolute_difference_in_changes_between_members_as_percent_of_their_mean_size": 17.2}, "B2GP-PLYP-D3(BJ) against ωB97M-V": {"on_each_member's_sign": {"agree": 3, "disagree": 0}, "on_each_pair's_order": {"agree": 3, "disagree": 0}, "mean_difference": 0.167, "mean_absolute_difference_as_percent_of_the_mean_size": 9.0, "mean_absolute_difference_in_changes_between_members_as_percent_of_their_mean_size": 3.3}, "CCSD(T) against ωB97M-V": {"on_each_member's_sign": {"agree": 3, "disagree": 0}, "on_each_pair's_order": {"agree": 3, "disagree": 0}, "mean_difference": 0.0433, "mean_absolute_difference_as_percent_of_the_mean_size": 2.4, "mean_absolute_difference_in_changes_between_members_as_percent_of_their_mean_size": 3.3}}}, {"quantity": "the threshold at 0 K of dissociative ionisation, in eV", "methods_and_checks": ["A threshold is the least energy that an electron has to bring for the parts at rest, with no barrier or resonance calculated, and a negative one means that the step gives out energy. Single points in PySCF, in a triple-zeta basis with diffuse functions (quadruple zeta for CCSD(T)), on ωB97X-D3(BJ) structures, with a shared spin–orbit shift and, unless the value is vertical, zero-point energy. A member may never have been made. Each ion has the lowest form that any start reached. Other isomers weren't searched for, and may lie lower. The check that follows covers only the members that are marked as within it. On 16 measured thresholds of dissociative ionisation (of halomethanes, three hydrides and three carbonyls), ωB97M-V is off by a mean of 0.25 eV (2.1%), which passes the limit of 3% that was set beforehand, as do its trends."], "members": [{"member": "e⁻ + SnHMe → SnMe⁺ + H + 2 e⁻", "ωB97M-V": 9.32, "PBE0-D3(BJ)": 9.27, "r²SCAN-D4": 9.4, "B2GP-PLYP-D3(BJ)": 9.22, "CCSD(T)": 9.38}, {"member": "e⁻ + SnH2Me → SnHMe⁺ (rearranged) + H + 2 e⁻", "note": "SnHMe⁺ has 1 stretched or broken Sn–H bond (2.51 Å) and 1 new C–H contact at a bonding distance (1.10 Å). So this value isn't comparable with an intact ion's.", "ωB97M-V": 9.14, "PBE0-D3(BJ)": 9.15, "r²SCAN-D4": 9.33, "B2GP-PLYP-D3(BJ)": 9.0, "CCSD(T)": 9.2}, {"member": "e⁻ + SnH3Me → SnH2Me⁺ + H + 2 e⁻", "ωB97M-V": 10.3, "PBE0-D3(BJ)": 10.22, "r²SCAN-D4": 10.33, "B2GP-PLYP-D3(BJ)": 10.22, "CCSD(T)": 10.37}], "agreement": {"margin": 0.05, "all methods": {"on_each_member's_sign": {"agree": 3, "disagree": 0}, "on_each_pair's_order": {"agree": 3, "disagree": 0}}, "PBE0-D3(BJ) against ωB97M-V": {"on_each_member's_sign": {"agree": 3, "disagree": 0}, "on_each_pair's_order": {"agree": 3, "disagree": 0}, "mean_difference": -0.04, "mean_absolute_difference_as_percent_of_the_mean_size": 0.5, "mean_absolute_difference_in_changes_between_members_as_percent_of_their_mean_size": 7.8}, "r²SCAN-D4 against ωB97M-V": {"on_each_member's_sign": {"agree": 3, "disagree": 0}, "on_each_pair's_order": {"agree": 3, "disagree": 0}, "mean_difference": 0.1, "mean_absolute_difference_as_percent_of_the_mean_size": 1.0, "mean_absolute_difference_in_changes_between_members_as_percent_of_their_mean_size": 13.8}, "B2GP-PLYP-D3(BJ) against ωB97M-V": {"on_each_member's_sign": {"agree": 3, "disagree": 0}, "on_each_pair's_order": {"agree": 3, "disagree": 0}, "mean_difference": -0.107, "mean_absolute_difference_as_percent_of_the_mean_size": 1.1, "mean_absolute_difference_in_changes_between_members_as_percent_of_their_mean_size": 5.2}, "CCSD(T) against ωB97M-V": {"on_each_member's_sign": {"agree": 3, "disagree": 0}, "on_each_pair's_order": {"agree": 3, "disagree": 0}, "mean_difference": 0.0633, "mean_absolute_difference_as_percent_of_the_mean_size": 0.7, "mean_absolute_difference_in_changes_between_members_as_percent_of_their_mean_size": 0.9}}}, {"quantity": "the threshold at 0 K of dissociative attachment, with the electron on what remains, in eV", "methods_and_checks": ["A threshold is the least energy that an electron has to bring for the parts at rest, with no barrier or resonance calculated, and a negative one means that the step gives out energy. Single points in PySCF, in a triple-zeta basis with diffuse functions (quadruple zeta for CCSD(T)), on ωB97X-D3(BJ) structures, with a shared spin–orbit shift and, unless the value is vertical, zero-point energy. A member may never have been made. Each ion has the lowest form that any start reached. Other isomers weren't searched for, and may lie lower. Thresholds of attachment aren't checked against measurements."], "members": [{"member": "e⁻ + SnHMe → SnMe⁻ + H", "ωB97M-V": 1.77, "PBE0-D3(BJ)": 1.56, "r²SCAN-D4": 1.49, "B2GP-PLYP-D3(BJ)": 1.66, "CCSD(T)": 1.67}, {"member": "e⁻ + SnH2Me → SnHMe⁻ + H", "ωB97M-V": 1.1, "PBE0-D3(BJ)": 1.01, "r²SCAN-D4": 1.02, "B2GP-PLYP-D3(BJ)": 1.01, "CCSD(T)": 1.03}, {"member": "e⁻ + SnH3Me → SnH2Me⁻ + H", "ωB97M-V": 1.53, "PBE0-D3(BJ)": 1.46, "r²SCAN-D4": 1.44, "B2GP-PLYP-D3(BJ)": 1.48, "CCSD(T)": 1.5}], "agreement": {"margin": 0.05, "all methods": {"on_each_member's_sign": {"agree": 3, "disagree": 0}, "on_each_pair's_order": {"agree": 2, "disagree": 0, "too_close_to_tell": 1}}, "PBE0-D3(BJ) against ωB97M-V": {"on_each_member's_sign": {"agree": 3, "disagree": 0}, "on_each_pair's_order": {"agree": 3, "disagree": 0}, "mean_difference": -0.123, "mean_absolute_difference_as_percent_of_the_mean_size": 8.4, "mean_absolute_difference_in_changes_between_members_as_percent_of_their_mean_size": 20.9}, "r²SCAN-D4 against ωB97M-V": {"on_each_member's_sign": {"agree": 3, "disagree": 0}, "on_each_pair's_order": {"agree": 2, "disagree": 0, "too_close_to_tell": 1}, "mean_difference": -0.15, "mean_absolute_difference_as_percent_of_the_mean_size": 10.2, "mean_absolute_difference_in_changes_between_members_as_percent_of_their_mean_size": 29.9}, "B2GP-PLYP-D3(BJ) against ωB97M-V": {"on_each_member's_sign": {"agree": 3, "disagree": 0}, "on_each_pair's_order": {"agree": 3, "disagree": 0}, "mean_difference": -0.0833, "mean_absolute_difference_as_percent_of_the_mean_size": 5.7, "mean_absolute_difference_in_changes_between_members_as_percent_of_their_mean_size": 9.0}, "CCSD(T) against ωB97M-V": {"on_each_member's_sign": {"agree": 3, "disagree": 0}, "on_each_pair's_order": {"agree": 3, "disagree": 0}, "mean_difference": -0.0667, "mean_absolute_difference_as_percent_of_the_mean_size": 4.5, "mean_absolute_difference_in_changes_between_members_as_percent_of_their_mean_size": 10.4}}}]}